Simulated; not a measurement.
{"formula": "Ti2Ir2BiSb", "space_group": "Pm", "property": "band gap", "method": {"name": "HSE06, without phonons or spin–orbit coupling, but for the values that name the coupling", "program": "dft", "known_error": "In our tests on nine compounds of Pd, Pt or Ir without moments, none an oxide, fluoride or chloride, HSE06 missed the measured gap by 0.3 eV on average, either way."}, "notes": ["In our tests on eight semiconductors of Ru or Ir, HSE06's gaps were 0.3 eV wider than measured on average, and r²SCAN's were the nearer in six.", "The change that spin–orbit coupling makes to the gap is from HSE06 made self-consistent with it.", "Coordinates of k are in the reciprocal axes of the conventional cell."], "caution": "The crystal's structure or ground state is in some doubt; see the notes after the results.", "structure": {"cell": {"a": 10.741, "b": 4.38, "c": 10.758, "beta": 109.5}, "sites": [["Ti", "1a", 0, 0, 0], ["Ti", "1a", 0.246, 0, 0.7508], ["Ti", "1a", 0.497, 0, 0.503], ["Ti", "1a", 0.7477, 0, 0.2569], ["Ti", "1b", 0.1228, 0.5, 0.3825], ["Ti", "1b", 0.3727, 0.5, 0.1272], ["Ti", "1b", 0.6209, 0.5, 0.8759], ["Ti", "1b", 0.8743, 0.5, 0.6267], ["Ir", "1a", 0.0021, 0, 0.7515], ["Ir", "1a", 0.2452, 0, 0.507], ["Ir", "1a", 0.5034, 0, 0.2582], ["Ir", "1a", 0.7473, 0, 0.0021], ["Ir", "1b", 0.1246, 0.5, 0.1211], ["Ir", "1b", 0.368, 0.5, 0.8726], ["Ir", "1b", 0.6163, 0.5, 0.6226], ["Ir", "1b", 0.8735, 0.5, 0.3851], ["Bi", "1a", 0.2482, 0, 0.2545], ["Bi", "1a", 0.4966, 0, 0.003], ["Bi", "1a", 0.7481, 0, 0.7512], ["Bi", "1b", 0.8746, 0.5, 0.1305], ["Sb", "1a", 0.9972, 0, 0.5034], ["Sb", "1b", 0.1225, 0.5, 0.8752], ["Sb", "1b", 0.3713, 0.5, 0.6272], ["Sb", "1b", 0.6229, 0.5, 0.3789]], "relaxed_in": "r²SCAN", "starting_structure": "a calculated one from the Open Quantum Materials Database"}, "values": {"band_gap_eV": 1.64, "gap_type": "indirect, but nearly direct", "valence_top_at": "Γ", "conduction_bottom_at": "zone-boundary point k = (0, 0.5, 0)", "least_direct_gap_eV": 1.65, "least_direct_gap_at": "Γ", "band_gap_with_spin_orbit_eV": 1.47, "gap_type_with_spin_orbit": "indirect", "least_direct_gap_with_spin_orbit_eV": 1.54}, "ground_state": {"method": "r²SCAN", "program": "dft", "energy_above_hull_meV_per_atom": 40, "band_gap_eV": 1.04, "band_gap_with_spin_orbit_eV": 0.91, "magnetic_order": "none"}, "notes_on_the_results": {"notes": ["The coupling changes the ground state's gap by at most a third, and on average narrows its direct gaps by under a third of the least one, so the bands are taken not to be inverted by it.", "The remaining notes are on the crystal's structure and ground state.", "The ground state's band edges weren't searched for again with spin–orbit coupling, so its gap with that may be too wide."]}, "run_times": {"this_property": ["HSE06 single point with band energies, 2 runs (24 atoms, bands at 4 k-points): 49 s (48 k-points) and 1.7 min (20 k-points) on 32 vCPUs.", "HSE06 single point with band energies (24 atoms, 12 k-points, bands at 6 k-points): 56 s on 16 vCPUs (Intel Xeon).", "HSE06+SOC single point with band energies (24 atoms, 20 k-points, bands at 1 k-point): 5.2 min on 32 vCPUs (AMD EPYC).", "Together these used 4.4 vCPU-hours."]}}